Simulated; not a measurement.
{"formula": "Ba2MgTaO6", "space_group": "Fm-3m", "property": "magnetic ground state among collinear orders", "method": {"name": "r²SCAN", "program": "dft", "known_error": "On oxides and halides that come out as metals without a U in our tests, it told rightly whether a magnet has a net moment or is an antiferromagnet in 25 of 44, and gave moments to 32 of 38 that have no magnetic order. Its competing phases and elements may have used any of our builds. Put on one zero, their energies agreed within 0.13 meV per atom in nine of ten, but about one magnetic run in fifty ended in another state."}, "notes": ["The moments are spins alone, and a site's is that within a sphere whose radius is about 0.4 of its atom's shortest bond.", "The values with spin–orbit coupling rest on a further run, with no atom moved and the spins started along c. All the others leave it out.", "r²SCAN can give a metal moments that are too large, or that the real one lacks, and can choose the wrong order."], "caution": "Some of these results are doubtful; see the notes after them.", "values": {"magnetic_order": "ferromagnetic", "kind_of_order_is_decided_in_this_method": true, "net_moment_μB_per_formula_unit": 1.0, "magnetisation_T": 0.085, "site_moments_μB": {"O": 0.17}, "spin_polarisation_at_fermi_level_percent": -99, "whole_band_gap_of_the_insulating_spin_eV": 5.01, "with_spin_orbit": {"sizes_of_spin_moments_μB": {"O": 0.17}, "net_spin_moment_μB_per_formula_unit": 1.0}, "without_it_on_the_same_k_points": {"sizes_of_spin_moments_μB": {"O": 0.17}, "net_spin_moment_μB_per_formula_unit": 1.0}, "list_of_orders": [{"order": "parallel spins", "energy_meV_per_magnetic_atom": 0}, {"order": "no moments", "energy_meV_per_magnetic_atom": 7.8}]}, "structure": {"cell": {"a": 8.199}, "sites": [["Ba", "8c", 0.25, 0.25, 0.25], ["Mg", "4a", 0, 0, 0], ["Ta", "4b", 0.5, 0.5, 0.5], ["O", "24e", 0.2572, 0, 0]], "relaxed_in": "r²SCAN", "starting_structure": "a calculated one from the Alexandria database"}, "ground_state": {"method": "r²SCAN", "program": "dft", "energy_above_hull_meV_per_atom": 77}, "notes_on_the_results": {"notes": ["By their coarse meshes of k-points, the list's energies can be several meV off.", "The polarisation is averaged over about 0.1 eV, and is negative since it favours the minority spin.", "This is the lowest state found from eight collinear starts. The list's distances and energies, per O, are from rougher runs with fewer k-points, on the structure relaxed from parallel spins. With the full k-points, and relaxed only where that promised a gain, the best other state lies 7.5 meV per O higher.", "It is a half-metal, with its gap in the majority spin. The crystal's carriers and moments are those of holes in its anions' p bands. A functional without exact exchange spreads such holes too far, and so can a hybrid on the same symmetric structure. A real crystal would probably trap them, on single anions or in bonds between two, and not be a magnetic metal."]}}